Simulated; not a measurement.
{"formula": "Ca3Sb2F", "space_group": "Pnma", "property": "Bader charges", "method": {"name": "r²SCAN+rVV10, with Bader's analysis of the density", "program": "our DFT code", "known_error": "In our tests on over 100 crystals, our DFT code's and VASP's mean charges of an element differed by 0.01 e in the median, and by about 0.3 e at most, in perchlorates, where our DFT code's match a calculation with all the electrons."}, "notes": ["Sites are numbered by element in the order of the structure's list, and are given only where an element's atoms differ by 0.05 e or more.", "A Bader charge is not an oxidation state: in a salt it's usually smaller, and in an alloy it also counts how the atoms share the space.", "Our own script averages the atoms' charges, and gives any maximum of the density on a bond between two like atoms of a non-metal or metalloid to those atoms.", "Electrons between the atoms, as in an electride, count as an atom's unless the density has a maximum there.", "The values leave out spin–orbit coupling."], "values": {"mean_charges_e": {"Ca": 1.46, "Sb": -1.73, "F": -0.9}, "charges_of_unlike_sites_e": {"Ca1": 1.51, "Ca2": 1.44, "Ca3": 1.42, "Sb1": -1.7, "Sb2": -1.77}, "mean_basin_volumes_Å3": {"Ca": 14.6, "Sb": 50.3, "F": 14.7}}, "structure": {"cell": {"a": 9.167, "b": 3.945, "c": 17.605}, "sites": [["Ca", "4c", 0.0215, 0.25, 0.1039], ["Ca", "4c", 0.1217, 0.25, 0.5805], ["Ca", "4c", 0.3101, 0.25, 0.7721], ["Sb", "4c", 0.2481, 0.25, 0.9549], ["Sb", "4c", 0.4298, 0.25, 0.2194], ["F", "4c", 0.3591, 0.25, 0.6348]], "relaxed_in": "r²SCAN+rVV10", "starting_structure": "a calculated one from the Alexandria database"}, "ground_state": {"method": "r²SCAN+rVV10", "program": "our DFT code", "energy_above_hull_meV_per_atom": 41, "magnetic_order": "none"}, "run_times": {"this_property": ["Our DFT code, r²SCAN+rVV10 single point with Bader charges (24 atoms, 144 k-points): 42 s on 16 vCPUs (AMD EPYC)."]}}